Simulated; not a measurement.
{"formula": "(NH4)2CrCl5·H2O", "space_group": "Pnma", "property": "band gap", "method": {"name": "HSE06, without phonons or spin–orbit coupling", "program": "dft", "known_error": "In our tests on 44 magnetic insulators of 3d metals, HSE06 missed the measured gap, mostly an edge of absorption, by 0.7 eV on average, and was usually too wide."}, "notes": ["Whether the gap is direct is left open, since the calculated cell is nearly 2 copies of a smaller one, whose bands it folds together.", "Excitations within a partly filled d shell can absorb light far below this gap.", "The remaining notes are on the crystal's structure and ground state.", "r²SCAN+U+rVV10 can choose the wrong magnetic order, or give one to a crystal that really has none."], "structure": {"cell": {"a": 13.514, "b": 9.789, "c": 6.838}, "sites": [["N", "8d", 0.1362, -0.0068, 0.1679], ["H", "8d", 0.0324, 0.6692, 0.5519], ["H", "8d", 0.0621, 0.5094, 0.2003], ["H", "8d", 0.1435, -0.0105, 0.0188], ["H", "8d", 0.1668, 0.0818, 0.2221], ["H", "8d", 0.1705, 0.5901, 0.2299], ["Cr", "4c", 0.1103, 0.25, 0.6954], ["O", "4c", 0.4887, 0.25, 0.9797], ["Cl", "4c", 0.0077, 0.25, 0.9719], ["Cl", "4c", 0.2169, 0.25, 0.4228], ["Cl", "4c", 0.2478, 0.25, 0.8998], ["Cl", "8d", 0.1052, 0.0085, 0.6848]], "relaxed_in": "r²SCAN+U+rVV10 (U = 1 eV on Cr)", "starting_structure": "a calculated one from the Materials Project"}, "values": {"band_gap_eV": 4.11, "gap_type": null, "least_direct_gap_eV": null, "sizes_of_the_largest_moments_within_atomic_spheres_μB": {"Cr": 2.54}}, "ground_state": {"method": "r²SCAN+U+rVV10", "program": "dft", "energy_above_hull_meV_per_atom": 0, "band_gap_eV": 2.82, "magnetic_order": "antiferromagnetic"}, "run_times": {"this_property": ["HSE06 single point with band energies (76 atoms, 12 k-points, bands at 6 k-points, spin-polarised): 3.3 min on 32 vCPUs (Intel Xeon)."]}}